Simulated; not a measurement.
{"formula": "Ta3S2", "space_group": "I4/mmm", "property": "plasma frequency and Fermi velocity", "method": {"name": "r²SCAN+rVV10", "program": "The DFT code and BoltzTraP2 26.3.1", "known_error": "In our tests on 28 metals, its plasma frequencies missed the measured ones by 13% in the median and were mostly too high, most of all in the magnets Fe and FeSn, at 1.7 and 2.6 times the measured."}, "notes": ["BoltzTraP2 interpolated the bands from 528 irreducible k-points. The sums over the Fermi surface are at 300 K, without spin–orbit coupling. The plasma frequency is Drude's, unscreened. All electrons are taken to have one mean free path λ, which isn't calculated. Correlations that make electrons heavier are left out."], "values": {"plasma_frequency_eV": 4.62, "rms_fermi_velocity_1e5_m_per_s": 6.28, "resistivity_times_mean_free_path_1e-16_ohm_m2": 15.1, "lowest_plasma_frequency_eV": 2.02, "highest_plasma_frequency_eV": 5.47, "resistivity_times_mean_free_path_along_best_axis_1e-16_ohm_m2": 10.9, "resistivity_times_mean_free_path_along_worst_axis_1e-16_ohm_m2": 72.6}, "structure": {"cell": {"a": 3.309, "c": 15.81}, "sites": [["Ta", "2a", 0, 0, 0], ["Ta", "4e", 0, 0, 0.3977], ["S", "4e", 0, 0, 0.1677]], "relaxed_in": "r²SCAN+rVV10", "starting_structure": "a guess, made by putting other elements into a known structure and scaling its cell"}, "ground_state": {"method": "r²SCAN+rVV10", "program": "dft", "energy_above_hull_meV_per_atom": 140, "magnetic_order": "none"}, "notes_on_the_results": {"notes": ["The plasma frequency is 5.47 eV in the ab plane and 2.02 along c, with a root mean square of 4.62. On their own k-mesh, these sums have 0.36 states per eV and atom at the Fermi level.", "The resistivity times λ is 10.9 × 10⁻¹⁶ Ω m² in the ab plane and 72.6 along c, with a harmonic mean of 15.1.", "The remaining notes are on the crystal's structure and ground state.", "The crystal lies 140 meV per atom above another structure of this formula, a measured one (COD 4344349) in space group Aem2.", "Spin–orbit coupling takes the ground state's density of states at the Fermi level from 0.36 to 0.43 per eV per atom."]}, "run_times": {"this_property": ["r²SCAN+rVV10 single point with band energies, 2 runs (5 atoms, 576 k-points): 10 s (bands at 87 k-points) and 13 s (bands at 212 k-points) on 4 vCPUs (AMD EPYC).", "r²SCAN+rVV10 single point with band energies, 3 runs (5 atoms, 576 k-points): from 7 s to 8 s (both of those: bands at 320 k-points) on 16 vCPUs (AMD EPYC), summing to 22 s.", "BoltzTraP2, band interpolation and Boltzmann transport, 3 runs (5 atoms, 5 bands): from 4 s (87 irreducible k-points) to 7 s (528 irreducible k-points) on 4 vCPUs (Intel Xeon), summing to 16 s.", "Together these used 8.5 vCPU-minutes."]}}